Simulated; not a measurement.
{"formula": "Na5Nd4Si4O16F", "space_group": "I-4", "property": "effective masses", "method": {"name": "r²SCAN without spin–orbit coupling or phonons, as the bare bands' conductivity masses, averaged over each edge's carriers at 300 K", "program": "Our DFT code and BoltzTraP2 26.3.1"}, "notes": ["A carrier's mass is the harmonic mean over directions.", "The distance to the next band is the least at one k-point, among the states within 0.1 eV of the edge.", "Real 4f levels, which are left out, can lie within the gap, and then take the place of a band edge.", "Coordinates of k are in the reciprocal axes of the conventional cell.", "The remaining notes are on the crystal's structure and ground state.", "Nd is calculated as trivalent, with its 4f electrons held in the core, so their moment and levels are left out. Its PAW file is pslibrary's, regenerated with an added f projector that was set by agreement with VASP.", "The gap in r²SCAN is usually too narrow, but the 4f levels that are left out, above all Pr's and Tb's, can really lie inside a wide gap, and make the real one narrower still."], "caution": "Some of these results are doubtful; see the notes after them.", "structure": {"cell": {"a": 11.922, "c": 5.483}, "sites": [["Na", "2a", 0, 0, 0], ["Na", "8g", 0.0887, 0.3944, 0.4849], ["Nd", "8g", 0.1171, 0.8159, 0.4788], ["Si", "8g", 0.1016, 0.2476, 0.9905], ["O", "8g", 0.0362, 0.2155, 0.7396], ["O", "8g", 0.0464, 0.184, 0.2231], ["O", "8g", 0.106, 0.3835, 0.0293], ["O", "8g", 0.2021, 0.7697, 0.0532], ["F", "2b", 0, 0, 0.5]], "relaxed_in": "r²SCAN", "starting_structure": "a calculated one from the Materials Project"}, "values": {"electron_mass_mₑ": 0.53, "electron_masses_by_direction_mₑ": {"in the ab plane": 0.52, "along c": 0.56}, "electron_density_of_states_mass_mₑ": 0.52, "effective_density_of_conduction_states_at_300_K_per_cm3": 9.5e+18, "conduction_bottom_at": "Γ", "distance_to_the_next_conduction_band_eV": 1.03, "hole_mass_mₑ": 12, "hole_masses_by_direction_mₑ": {"in the ab plane": 24, "along c": 6.1}, "hole_density_of_states_mass_mₑ": 13, "effective_density_of_valence_states_at_300_K_per_cm3": 1.2e+21, "valence_top_at": "near k = (0, 0, 0.17)", "distance_to_the_next_valence_band_eV": 0.0}, "ground_state": {"method": "r²SCAN", "program": "our DFT code", "energy_above_hull_meV_per_atom": 0, "magnetic_order_without_4f_moments": "none"}, "notes_on_the_results": {"on_the_method": {"known_error": "We have no test on bands as narrow as its holes', whose masses depend strongly on the functional, and whose real carriers often hop as small polarons."}}, "run_times": {"this_property": ["Our DFT code, r²SCAN single point with band energies, 5 runs (30 atoms, 24 k-points): from 13 s (bands at 28 k-points) to 64 s (bands at 320 k-points) on 16 vCPUs (AMD EPYC), summing to 3.4 min.", "BoltzTraP2, band interpolation and Boltzmann transport (30 atoms, 10 bands, 245 irreducible k-points): 6 s on 4 vCPUs (Intel Xeon).", "Together these used 55 vCPU-minutes."]}}